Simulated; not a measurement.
{"formula": "C10H10Cl2N2O8", "space_group": "P2_1/c", "property": "spin–orbit splittings at the band edges", "method": {"name": "r²SCAN with spin–orbit coupling", "program": "dft", "known_error": "In our tests on 11 semiconductors with no atom heavier than tellurium, r²SCAN's split-off energies were typically 5% under the measured ones (in Carrier and Wei, arXiv:cond-mat/0403409), while its gaps are usually too narrow, and its spin splittings have had only one test against measurement (Sakano et al., arXiv:1205.3005)."}, "notes": ["The bands, and so the gap, were made self-consistent with spin–orbit coupling, with no atom moved.", "The crystal has an inversion, which with time reversal keeps every level twofold, so no band's spins are split.", "Coordinates of k are in the reciprocal axes of the conventional cell.", "The remaining notes are on the crystal's structure and ground state.", "In a crystal of molecules, the gap in r²SCAN+rVV10 was typically 35 to 45% narrower than by G₀W₀ in our tests."], "values": {"r²SCAN_gap_without_the_coupling_eV": 2.81, "r²SCAN_gap_with_the_coupling_eV": 2.81, "valence_top_at": "zone-boundary point k = (0.5, 0, 0)", "conduction_bottom_at": "zone-boundary point k = (0.5, 0, 0)", "valence_spin_splitting_meV": 0, "valence_spin_splitting_coefficient_α_eV_Å": 0, "conduction_spin_splitting_meV": 0, "conduction_spin_splitting_coefficient_α_eV_Å": 0}, "structure": {"cell": {"a": 4.845, "b": 11.34, "c": 12.154, "beta": 107.64}, "sites": [["C", "4e", 0.0203, 0.0636, 0.4916], ["C", "4e", 0.0382, 0.7332, 0.4638], ["C", "4e", 0.0769, 0.6491, 0.9454], ["C", "4e", 0.159, 0.1019, 0.4125], ["C", "4e", 0.1884, 0.2208, 0.3959], ["H", "4e", 0.1044, 0.6623, 0.4178], ["H", "4e", 0.1115, 0.1131, 0.9424], ["H", "4e", 0.1793, 0.6261, 0.8807], ["H", "4e", 0.2418, 0.0416, 0.3615], ["H", "4e", 0.2882, 0.2556, 0.3342], ["O", "4e", 0.1832, 0.009, 0.8211], ["O", "4e", 0.3154, 0.5134, 0.5779], ["O", "4e", 0.4828, 0.5711, 0.774], ["O", "4e", 0.4974, 0.6305, 0.2773], ["N", "4e", 0.0892, 0.2011, 0.9571], ["Cl", "4e", 0.4724, 0.5097, 0.3114]], "relaxed_in": "r²SCAN+rVV10", "starting_structure": "a measured one from the Crystallography Open Database"}, "ground_state": {"method": "r²SCAN+rVV10", "program": "dft", "energy_above_hull_meV_per_atom": 692, "magnetic_order": "none"}, "notes_on_the_results": {"notes": ["Without the coupling, neither edge is a threefold level that lies clear of the other bands, so no split-off energy is given.", "The remaining notes are on the crystal's structure and ground state.", "Its volume ends 7% smaller than in the measured structure from which it began. The calculation leaves out thermal and zero-point expansion."]}, "run_times": {"this_property": ["r²SCAN single point, 2 runs (64 atoms): 8 s (20 k-points) and 21 s (72 k-points) on 16 vCPUs (Intel Xeon).", "r²SCAN single point with band energies, 3 runs (64 atoms, 20 k-points): from 12 s (bands at 17 k-points) to 49 s (bands at 69 k-points) on 16 vCPUs (Intel Xeon), summing to 80 s.", "r²SCAN+SOC single point with band energies (64 atoms, 20 k-points, with a search for the band edges over many further k-points): 67 s on 16 vCPUs (Intel Xeon).", "Together these used 47 vCPU-minutes."]}}